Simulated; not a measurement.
{"formula": "Ba4AgN", "space_group": "P2_1/c", "property": "electric field gradients and quadrupole couplings", "method": {"name": "r²SCAN", "program": "dft", "known_error": "In our tests on 74 crystals, 83 quadrupole couplings of various elements lay typically 10% from the measured ones, and within 25% four times in five, though small ones can be far off."}, "notes": ["The gradients are for atoms at rest. Vzz is the tensor's principal value of largest size. A coupling is the size of eQVzz/h, for the isotope's tabulated quadrupole moment Q (Stone, IAEA, INDC(NDS)-0833, 2021). A site's number counts its element's sites in the structure's order."], "caution": "Some of these results are doubtful; see the notes after them.", "values": {"sites": {"Ba1": {"Vzz_1e21_V_per_m2": -10.4, "asymmetry": 0.83, "isotope": "137Ba", "quadrupole_coupling_size_MHz": 59.4, "highest_NQR_line_MHz": 32.9}, "Ba2": {"Vzz_1e21_V_per_m2": -15.0, "asymmetry": 0.55, "isotope": "137Ba", "quadrupole_coupling_size_MHz": 85.4, "highest_NQR_line_MHz": 44.8}, "Ba3": {"Vzz_1e21_V_per_m2": -14.1, "asymmetry": 0.6, "isotope": "137Ba", "quadrupole_coupling_size_MHz": 80.2, "highest_NQR_line_MHz": 42.5}, "Ba4": {"Vzz_1e21_V_per_m2": -10.4, "asymmetry": 0.59, "isotope": "137Ba", "quadrupole_coupling_size_MHz": 59.2, "highest_NQR_line_MHz": 31.3}, "Ag": {"Vzz_1e21_V_per_m2": -8.0, "asymmetry": 0.42}, "N": {"Vzz_1e21_V_per_m2": -0.5, "asymmetry": 0.25, "Vzz_axis": "at 41° to its shortest bond (to Ba)", "isotope": "14N", "quadrupole_coupling_size_MHz": 0.245, "highest_NQR_line_MHz": 0.199}}}, "structure": {"cell": {"a": 6.821, "b": 11.957, "c": 14.016, "beta": 113.93}, "sites": [["Ba", "4e", -0.0186, 0.243, 0.4188], ["Ba", "4e", 0.261, 0.5756, 0.8588], ["Ba", "4e", 0.2702, 0.5887, 0.3736], ["Ba", "4e", 0.3134, 0.2406, 0.7485], ["Ag", "4e", 0.1989, 0.016, 0.0922], ["N", "4e", 0.0632, 0.7447, 0.7673]], "relaxed_in": "r²SCAN", "starting_structure": "a calculated one from the Alexandria database"}, "ground_state": {"method": "r²SCAN", "program": "dft", "energy_above_hull_meV_per_atom": 44, "magnetic_order": "none"}, "notes_on_the_results": {"notes": ["By Löwdin's projections, N's p orbital along the axis of Vzz holds 1.38 electrons, and the two across it 1.37 each on average. These counts move charge from anions to cations, so they compare only between sites with like neighbours, and to about 0.03 electron. In our tests an imbalance of under 0.2 electron followed the gradient poorly.", "At Ba1, Ba2, Ba3, Ba4 and Ag, a coarser mesh of k-points may change the gradient by up to a quarter, or by 0.04 × 10²¹ V/m² where it is small.", "Where the asymmetry is near 1, Vzz's sign and axis say little."]}, "run_times": {"this_property": ["r²SCAN single point with electric field gradients, 2 runs (24 atoms): 44 s (90 k-points) and 1.7 min (200 k-points) on 16 vCPUs (Intel Xeon).", "r²SCAN single point (24 atoms, 90 k-points): 99 s on 16 vCPUs (Intel Xeon).", "Together these used 65 vCPU-minutes."]}}